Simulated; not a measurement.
{"formula": "CuCrZrS4", "space_group": "P2/m", "property": "band gap", "method": {"name": "HSE06, without phonons or spin–orbit coupling", "program": "dft", "known_error": "In our tests on 44 magnetic insulators of 3d metals, HSE06 missed the measured gap, mostly an edge of absorption, by 0.7 eV on average, and was usually too wide."}, "notes": ["Whether the gap is direct is judged in the zone of the magnetic cell, which is twice as large as the crystal's primitive cell and folds its bands.", "HSE06 can open a false gap in a magnetic chalcogenide, pnictide or intermetallic compound of V, Cr, Fe, Co or Ni that is really a metal, or make a real gap far too wide: in one of our tests three times the measured one.", "The remaining notes are on the crystal's structure and ground state.", "r²SCAN can choose the wrong magnetic order, or give one to a crystal that really has none."], "caution": "The crystal's structure or ground state is in some doubt; see the notes after the results.", "values": {"band_gap_eV": 0.89, "gap_type": "indirect, but nearly direct", "least_direct_gap_eV": 0.9}, "structure": {"cell": {"a": 6.084, "b": 3.594, "c": 11.688, "beta": 91.95}, "sites": [["Cu", "1a", 0, 0, 0], ["Cu", "1h", 0.5, 0.5, 0.5], ["Cr", "2m", 0.0164, 0, 0.2579], ["Zr", "2n", 0.4967, 0.5, 0.243], ["S", "2m", 0.3175, 0, 0.1192], ["S", "2m", 0.3149, 0, 0.6281], ["S", "2n", 0.143, 0.5, 0.8632], ["S", "2n", 0.1747, 0.5, 0.3744]], "relaxed_in": "r²SCAN", "starting_structure": "a calculated one from the Materials Project"}, "ground_state": {"method": "r²SCAN", "program": "dft", "energy_above_hull_meV_per_atom": 85, "band_gap_eV": 0.35, "magnetic_order": "antiferromagnetic"}, "notes_on_the_results": {"notes": ["The remaining notes are on the crystal's structure and ground state.", "The crystal lies 85 meV per atom above another structure of this formula, one from the Materials Project in space group Imma."]}, "run_times": {"this_property": ["HSE06 single point with band energies (28 atoms, 18 k-points, bands at 7 k-points, spin-polarised): 86 s on 16 vCPUs (Intel Xeon).", "HSE06 single point with band energies (28 atoms, 18 k-points, bands at 7 k-points, spin-polarised): 93 s on 32 vCPUs (Intel Xeon).", "PBEsol+U single point, 6 runs (28 atoms, 8 k-points, spin-polarised): 8 to 28 s each on 4 vCPUs, summing to 1.9 min.", "PBEsol+U search for the lowest filling of the orbitals (28 atoms, 8 k-points, spin-polarised, light settings): 10 s on 4 vCPUs (AMD EPYC).", "Together these used 81 vCPU-minutes."]}}